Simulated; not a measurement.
{"formula": "TlAgSeCl6", "space_group": "P312", "property": "Bader charges", "method": {"name": "r²SCAN+rVV10, with Bader's analysis of the density", "program": "our DFT code", "known_error": "In our tests on over 100 crystals, our DFT code's and VASP's mean charges of an element differed by 0.01 e in the median, and by about 0.3 e at most, in perchlorates, where our DFT code's match a calculation with all the electrons."}, "notes": ["A Bader charge is not an oxidation state: in a salt it's usually smaller, and in an alloy it also counts how the atoms share the space.", "Our own script averages the atoms' charges, and gives any maximum of the density on a bond between two like atoms of a non-metal or metalloid to those atoms.", "The values leave out spin–orbit coupling.", "The remaining notes are on the crystal's structure and ground state.", "r²SCAN+rVV10 puts Cu's and Ag's filled d levels too high, so such a compound's gap is typically 1 to 2 eV too narrow, and can close.", "With spin–orbit coupling a gap in r²SCAN+rVV10 is usually too narrow, so it needn't be nearer the real one than the gap without."], "values": {"mean_charges_e": {"Tl": 0.8, "Ag": 0.65, "Se": 1.27, "Cl": -0.45}, "mean_basin_volumes_Å3": {"Tl": 31.9, "Ag": 19.7, "Se": 13.7, "Cl": 30.9}}, "structure": {"cell": {"a": 6.773, "c": 6.506}, "sites": [["Tl", "1a", 0, 0, 0], ["Ag", "1d", "1/3", "2/3", 0.5], ["Se", "1f", "2/3", "1/3", 0.5], ["Cl", "6l", 0.3842, 0.0333, 0.7164]], "relaxed_in": "r²SCAN+rVV10", "starting_structure": "a calculated one from the Alexandria database"}, "ground_state": {"method": "r²SCAN+rVV10", "program": "our DFT code", "energy_above_hull_meV_per_atom": 76, "magnetic_order": "none"}, "notes_on_the_results": {"notes": ["The basins leave out 3% of the cell, where the density is under 0.001 electrons per bohr³."]}, "run_times": {"this_property": ["Our DFT code, r²SCAN+rVV10 single point with Bader charges (9 atoms, 150 k-points): 40 s on 4 vCPUs (Intel Xeon)."]}}